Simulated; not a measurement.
{"formula": "Mg2Ir2Si", "space_group": "P4/mbm", "property": "orbital make-up of the electronic states", "method": {"name": "r²SCAN, with Löwdin's projections of the states", "program": "our DFT code", "known_error": "In our tests on 61 crystals, our DFT code and VASP agreed within 0.05 eV on a centre and 1 point on a share nine times in ten, but another choice of orbitals often changes a share by 10 to 60% of itself, and typically moves a centre by 0.1 eV, or by 0.3 for an early metal's d and 0.7 for a metal's p."}, "notes": ["Our DFT code projects the states on free atoms' orbitals, made orthogonal by Löwdin's method, and our own script averages over energy, so counts and shares are approximate.", "A shell's centre is the mean energy of the middle 80% of its filled states, over all its element's atoms, and its marks are the means around their 10% and 90% points. Its count includes its share of the bonds, so a formally empty shell has one too.", "Energies are from the Fermi level, and states are counted down to −12 eV, or −17 for Si 3p. A shell may have gaps between its marks, so its centre is a mean and needn't be a level. Weight in a distant band can pull a mark far out, and the centre too.", "Densities of states are of both spins, and are converged to about 5%, except beside narrow peaks and in dips. Those at the Fermi level are averaged over about 0.1 eV, so beside a steep edge they take in its tail.", "The rest of the states lies in shells that aren't named, such as most elements' outer s, or in no orbital, as between the atoms. Most metals' empty p shells aren't projected on, so their neighbours' counts and shares take in part of that weight.", "These states are calculated without spin–orbit coupling, which would split Ir 5d."], "structure": {"cell": {"a": 6.104, "c": 4.357}, "sites": [["Mg", "4g", 0.1645, 0.6645, 0], ["Ir", "4h", 0.3512, 0.8512, 0.5], ["Si", "2b", 0, 0, 0.5]], "relaxed_in": "r²SCAN", "starting_structure": "a calculated one from the Open Quantum Materials Database"}, "values": {"filled_shells": {"Ir 5d": {"electrons_per_atom": 8.4, "centre_eV": -3.63, "lower_mark_eV": -5.7, "upper_mark_eV": -1.6}, "Si 3p": {"electrons_per_atom": 3.1, "centre_eV": -5.04, "lower_mark_eV": -7.2, "upper_mark_eV": -2.0}}, "states_at_the_fermi_level_per_eV_per_atom": 0.44, "mean_states_per_eV_per_atom_in_ranges_from_the_fermi_level": {"−1.5 to 0 eV": 0.23, "−0.3 to 0 eV": 0.38, "0 to 0.3 eV": 0.44, "0 to 1.5 eV": 0.4}, "shares_at_the_fermi_level_percent": {"Ir 5d": 49, "Si 3p": 15, "the rest": 36}, "states_at_the_fermi_level_per_eV_per_atom_of_its_element": {"Ir 5d": 0.53, "Si 3p": 0.34}}, "ground_state": {"method": "r²SCAN", "program": "our DFT code", "energy_above_hull_meV_per_atom": 39, "magnetic_order": "none"}, "notes_on_the_results": {"notes": ["Within 1.5 eV of the Fermi level the density of states, per eV and atom and averaged over about 0.1 eV, is highest (0.49) at +0.50 eV. Within 1.5 eV of the Fermi level it is lowest (0.15) at −1.00 eV.", "The remaining notes are on the crystal's structure and ground state.", "The crystal lies 39 meV per atom above another structure of this formula, one from our own calculations in space group C2/m."]}, "run_times": {"this_property": ["Our DFT code, r²SCAN single point with density of states (10 atoms, 288 k-points, 1,815-point k-mesh for the density of states): 14 s on 16 vCPUs (Intel Xeon)."]}}